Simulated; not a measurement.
{"formula": "LiSrBr3", "space_group": "C2/c", "property": "refractive index and optical absorption", "method": {"name": "r²SCAN+rVV10 by independent particles, moved to HSE06's gap, without excitons, local fields, phonons or spin–orbit coupling", "program": "dft", "known_error": "In our tests on 54 crystals with direct gaps over 1.2 eV, it missed the refractive index measured below the gap by 3% on average, while Abbe numbers were about a quarter too high, and absorption near the edge was often only half the measured."}, "notes": ["The onsets rest on HSE06's gap, which is too narrow in such halides, and leave out excitons, which lower a real edge and so take back part of that error. In our tests on five, that gap lay from 1.5 eV under the measured edge of absorption to 0.3 above it.", "The remaining notes are on the crystal's structure and ground state.", "The gap of a halide in r²SCAN+rVV10 is typically 25 to 35% too narrow, by our tests."], "caution": "Some of these results are doubtful; see the notes after them.", "structure": {"cell": {"a": 14.221, "b": 11.396, "c": 7.713, "beta": 106.95}, "sites": [["Li", "8f", 0.2049, 0.0859, 0.2503], ["Sr", "4e", 0, 0.399, 0.25], ["Sr", "4e", 0, 0.8392, 0.25], ["Br", "8f", 0.1118, 0.3906, 0.6476], ["Br", "8f", 0.123, 0.0561, 0.4968], ["Br", "8f", 0.1415, 0.2708, 0.1014]], "relaxed_in": "r²SCAN+rVV10", "starting_structure": "a calculated one from the Alexandria database"}, "values": {"refractive_index_at_long_wavelengths": 1.75, "electronic_permittivity": 3.08, "refractive_index_at_589_nm": 1.78, "refractive_index_at_589_nm_by_polarisation": {"nearly perpendicular to the bc plane": 1.78, "along b": 1.78, "at 6° from c": 1.8}, "birefringence_at_long_wavelengths": 0.023, "birefringence_at_589_nm": 0.025, "abbe_number": 36, "onset_of_direct_absorption_at_1_per_μm_eV": 5.74, "onset_above_band_gap_eV": 0.17, "onset_of_direct_absorption_at_10_per_μm_eV": 6.46, "direct_absorption_at_589_nm_per_μm": 0, "efficiency_of_an_ideal_solar_cell_0.5_μm_thick_by_direct_absorption_percent": 0.0}, "ground_state": {"method": "r²SCAN+rVV10", "program": "dft", "energy_above_hull_meV_per_atom": 47, "magnetic_order": "none"}, "notes_on_the_results": {"notes": ["Every transition is moved up by 0.59 eV, which makes the least direct gap 5.57 eV, as in HSE06. That is also its band gap.", "The transition across r²SCAN+rVV10's least direct gap, at Γ, is allowed: its Kane energy 2|p|²/m is 1.89 eV, as a mean over polarisations.", "Some polarisation reaches 1 per μm at 5.59 eV, and at 5.82 eV all of them do, a spread of 0.23 eV. The first polarisation lies along b and the last at 39° from c, 90° apart.", "Up to 13 eV, the mean ε₂, smoothed by 0.1 eV, has a peak of 5.8 at 8.0 eV.", "Spin–orbit coupling, which is left out, narrows the band gap by 0.09 eV, and may move the onsets by as much.", "The remaining notes are on the crystal's structure and ground state.", "The crystal lies 47 meV per atom above another structure of this formula, one from our own calculations in space group Pnma."]}, "run_times": {"this_property": ["HSE06 single point with band energies (20 atoms, 12 k-points, bands at 3 k-points): 24 s on 16 vCPUs (Intel Xeon).", "r²SCAN+rVV10 single point with independent-particle optics (20 atoms, 30 k-points, 15-point k-mesh for the optics, 193 bands, k·p interpolation between the k-points): 21 s on 16 vCPUs (AMD EPYC).", "r²SCAN+rVV10 single point with independent-particle optics (20 atoms, 30 k-points, 1 k-point for the optics, 78 empty bands): 9 s on 16 vCPUs (AMD EPYC).", "Together these used 14 vCPU-minutes."]}}